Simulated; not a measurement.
{"formula": "Y2IrCu2", "space_group": "C2/c", "property": "Mössbauer parameters", "of": {"nucleus": "193Ir"}, "method": {"name": "r²SCAN", "program": "dft", "known_error": "These runs use's own PAW data, which differ from the ground state's."}, "notes": ["Spin–orbit coupling is left out, which can move the gradients at and beside Ir. In our tests it moved some heavy elements' by next to nothing, and Bi's in Bi₂Se₃ by over half."], "structure": {"cell": {"a": 9.24, "b": 6.323, "c": 7.051, "beta": 111.5}, "sites": [["Y", "8f", 0.1739, 0.0812, 0.1591], ["Ir", "4e", 0, 0.7356, 0.25], ["Cu", "8f", 0.0781, 0.3744, 0.4421]], "relaxed_in": "r²SCAN", "starting_structure": "a calculated one from the Alexandria database"}, "values": {"sites": {"Ir": {"isomer_shift_mm_per_s": 1.81, "quadrupole_splitting_mm_per_s": 3.04, "Vzz_1e21_V_per_m2": 19.3, "asymmetry": 0.37, "Vzz_axis": "at 74° to its shortest bond (to Cu)"}}}, "ground_state": {"method": "r²SCAN", "program": "dft", "energy_above_hull_meV_per_atom": 66, "magnetic_order": "none"}, "notes_on_the_results": {"notes": ["The parameters are for atoms at rest. Velocities are for the γ ray of 73 keV. The splitting has the sign of eQVzz, for the ground level's tabulated quadrupole moment Q of +751 mb (Stone, IAEA, INDC(NDS)-0833, 2021).", "By Löwdin's projections in the DFT code, Ir's d orbitals hold 8.23 electrons, and dxy + dx²−y² − (dxz + dyz)/2 − dz² is −0.06, with z along the axis of Vzz. These counts move charge from anions to cations, so they compare only between sites with like neighbours, and to about 0.03 electron. A positive imbalance makes Vzz more positive, but uneven p orbitals, which aren't counted, often outweigh it.", "The isomer shift is against Ir metal, from the density at the nucleus by a straight line that is fitted to the measured shifts of 7 sites. So few sites make the known error itself unsure, and five of them are complex ions, which we calculated in salts of our own choice."]}, "run_times": {"this_property": ["r²SCAN single point with electric field gradients (10 atoms, 2,250 k-points): 64 s on 16 vCPUs (Intel Xeon).", "r²SCAN single point with electric field gradients on a coarser k-mesh as a check (10 atoms, 980 k-points): 75 s on 4 vCPUs (Intel Xeon).", "r²SCAN single point (10 atoms, 486 k-points): 17 s on 16 vCPUs (AMD EPYC).", "Together these used 27 vCPU-minutes."]}}